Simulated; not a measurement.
{"step": "SiF4* → SiF3* + F*", "face": "Ir(100)", "about": "Part of a network of reactions for the thermal atomic layer deposition of Ir on itself. The slab was cut from the crystal at rev-vdW-DF2's lattice (a = 3.859 Å), and is 7.7 Å thick, with its lowest 60% of atoms held. In rev-vdW-DF2 its surface energy is 22% above that of the lowest face that was tried, (111). In rev-vdW-DF2's tests of this slab with Cl, CO and an adatom, a finer k-mesh than the energies' moved an energy of adsorption by up to 0.009 eV (0.5%), a wider cell (where the site was the same) by 0.02 eV (0.9%), and more held layers by 0.06 eV (3.3%), where the percentages are of those energies' mean size. This face is as it was cut. A real clean Ir(100) takes on a denser, nearly hexagonal top layer, which many adsorbates undo, and which wasn't calculated.", "method": "Plane-wave PAW DFT in our DFT code. rev-vdW-DF2 made the structures and vibrations, from starts that learned potentials proposed, and r²SCAN+rVV10, optB88-vdW and RPBE are single points on those structures. optB88-vdW is close kin to rev-vdW-DF2, so their agreement shows little, and RPBE has no dispersion, so it binds large fragments too weakly. A star marks what is adsorbed. Each fragment is alone in its cell on a clean face, where a film that grows is crowded and rough. Energies are electronic, with no zero-point energy unless they say so. The slab is Ir80, with its lowest 48 atoms held, in a cell of 1.19 nm² by 25 Å, with a dipole correction. Its k-mesh is 2×2 shifted for structures and 3×3 shifted for energies, which are extrapolated from a Gaussian smearing of 0.2 eV. Each energy had a search for lower electronic states. rev-vdW-DF2's also tested for a magnet, and the other methods have spin only where it found one. Wavenumbers are with the slab held still, so by the reduced mass the stretch of a bond to one of its atoms is too low, by up to about half where that atom is much the lighter. Reactants and products are each at their lowest found, and apart, from runs that aren't among those timed here. For a metal complex that any cycle doses, a whole silane, H2, O2, O3 and N2O, that is only among the forms in which it lands from the gas. Free molecules and solids were relaxed in rev-vdW-DF2 too, in cells and meshes of their own, and each method has one cutoff for them and the slab. Atoms count as bonded within 1.22 times the sum of their covalent radii plus 0.1 Å, and hollows of different stacking aren't told apart.", "search": "The learned potential PET-MAD began 18 scans and 40 guesses with the bonds half made, and refined the lowest, which it also tried at 24 other places. Another learned potential climbed from 32 copies of the lowest tops. DFT tried 2 of the lowest paths, and a lower one may exist. Moves between sites and conformers are taken to be faster than the step. One calculator jumped between all these structures, which is the likely cause of any warning on its trajectory's energy.", "known_errors": ["Against 15 barriers of small molecules on Ru, Rh, Ir and NiAl, derived from measurements (three are those of functionals that match molecular beams, one of them RPBE), the mean absolute error was 0.41 eV (46% of the mean size) in rev-vdW-DF2, 0.50 (55%) in r²SCAN+rVV10, 0.35 (39%) in optB88-vdW and 0.16 (18%) in RPBE. On average rev-vdW-DF2 put the 7 from the gas 0.56 eV (77%) too low, the 5 splittings on the surface 0.29 eV (31%) too low and the 3 recombinations 0.28 eV (22%) too high. In rev-vdW-DF2, 29 differences between them of over 0.2 eV (0.87 on average) were 58% off, and 86% had the right sign. So rev-vdW-DF2 missed our pass mark (0.2 eV and 25%, with differences under 50% off and 85% right in sign). RPBE met it. Trends between faces are barely tested. No measured case had a halogen, a precursor or a large ligand, or was on Mo or a silicide.", "A random 162 steps were searched again on PET-MAD alone, about three times as hard and from another seed. In rev-vdW-DF2 its top was over 0.1 eV lower (about 14% of a typical barrier) in 24, and that much higher in 11. Only 10 of the lower ones were converged saddles that lead to the products, and those were at most 0.5 eV lower.", "As a test of the program alone, VASP made r²SCAN+rVV10 single points on the same structures for 1099 steps of smaller fragments without spin. Its barriers differed from our DFT code's by a mean 0.004 eV (0.6% of their mean size), and by at most 0.03."], "outcome": "The top is a saddle that was converged on DFT's forces, with a negative curvature along its mode. DFT relaxations from its two sides gave the structures before and after it. Those could stop at 0.05 eV/Å, so either may be a shelf and no true minimum.", "top_above_the_reactants_eV": {"rev-vdW-DF2": 0.85, "r²SCAN+rVV10": 0.77, "optB88-vdW": 0.86, "RPBE": 1.23, "range": "0.46 eV, 50% of their mean size (0.09 eV without RPBE)"}, "top_above_the_free_molecule_eV": {"rev-vdW-DF2": 0.64, "r²SCAN+rVV10": 0.45, "optB88-vdW": 0.57, "RPBE": 1.34, "range": "0.89 eV, 119% of their mean size (0.19 eV without RPBE)", "signs": "agree"}, "reaction_energy_eV": {"rev-vdW-DF2": 0.15, "r²SCAN+rVV10": -0.03, "optB88-vdW": 0.17, "RPBE": 0.52, "range": "0.55 eV, 253% of their mean size (0.20 eV without RPBE)", "signs": "too near zero to tell"}, "rates": {"about": "By transition-state theory, at kT/h over the highest in free energy of the top and the two sides, with no tunnelling, diffusion or count of equivalent paths. Where two fragments meet, a constant is per site, and is to be multiplied by both coverages. The adsorbate's atoms vibrate harmonically on a rigid slab, with imaginary modes and those under 50 cm⁻¹ raised to that, which understates the entropy of what is loosely bound.", "°C": [200, 300, 400], "forward": {"rev-vdW-DF2_zero_point_change_to_the_top_eV": -0.04, "rev-vdW-DF2_prefactor_over_the_top_at_300_°C_per_s": "6.2e+11", "log10_rate_constant_per_s": {"rev-vdW-DF2": [3.1, 4.6, 5.7], "r²SCAN+rVV10": [4.0, 5.3, 6.3], "optB88-vdW": [3.0, 4.5, 5.6], "RPBE": [-1.0, 1.3, 2.9], "range": [5.0, 4.0, 3.4], "range_without_RPBE": [1.0, 0.8, 0.7]}}, "backward": {"rev-vdW-DF2_zero_point_change_to_the_top_eV": 0.0, "rev-vdW-DF2_prefactor_over_the_top_at_300_°C_per_s": "4.5e+12", "log10_rate_constant_per_s": {"rev-vdW-DF2": [5.1, 6.4, 7.3], "r²SCAN+rVV10": [4.1, 5.6, 6.6], "optB88-vdW": [5.2, 6.5, 7.4], "RPBE": [5.0, 6.3, 7.3], "range": [1.1, 0.9, 0.8], "range_without_RPBE": [1.1, 0.9, 0.8]}}, "from_the_gas": {"about": "Of an ideal gas that is trapped at every collision, and then either leaves or takes this step, on 15 sites a nm².", "collisions_per_site_and_s_at_10_Pa": [7900.0, 7200.0, 6600.0], "log10_chance_per_collision": {"rev-vdW-DF2": [-10.0, -8.7, -7.7], "r²SCAN+rVV10": [-8.0, -7.0, -6.2], "optB88-vdW": [-9.3, -8.0, -7.2], "RPBE": [-17.4, -14.8, -12.9], "range": [9.4, 7.8, 6.7], "range_without_RPBE": [2.0, 1.7, 1.5]}}}, "in_rev-vdW-DF2": {"apart": {"SiF4*": "no bond to the slab", "F*": "F to 2 Ir", "SiF3*": "Si to 1 Ir"}, "along_the_path": {"before": {"eV_against_the_top_on_the_structures_mesh": -0.83, "parting_Si2–F5_Å": 1.58, "bonded": "no bond to the slab"}, "top": {"eV_against_the_top_on_the_structures_mesh": 0.0, "parting_Si2–F5_Å": 1.69, "bonded": "Si to 1 Ir"}, "after": {"eV_against_the_top_on_the_structures_mesh": -0.53, "parting_Si2–F5_Å": 3.22, "bonded": "Si to 1 Ir; F to 1 Ir"}}, "at_the_top": {"bonds_to_the_slab_Å": {"Si2–Ir(s)": [2.73]}, "own_bonds_Å": {"F1–Si2": 1.6, "Si2–F3": 1.64, "Si2–F4": 1.6, "Si2–F5": 1.69}, "bader_charge_e": -0.26, "bader_charges_e": {"F1": -0.85, "Si2": 3.08, "F3": -0.84, "F4": -0.83, "F5": -0.82}, "work_function_eV": {"clean": 5.81, "with_it": 6.42}, "d_band_centre_of_the_bonded_atoms_when_clean_eV": -2.02, "largest_move_of_a_slab_atom_Å": 0.04, "wavenumbers_cm-1": "116i 27 36 43 64 137 209 293 308 343 423 563 771 807 897", "structure_Å": "F1 0.00 0.00 2.96; Si2 1.58 0.00 2.71; F3 1.95 1.59 2.57; F4 2.33 -0.19 4.11; F5 1.84 -1.61 2.29; Ir(s) 1.76 0.33 0.00"}}, "notes": ["SiF4* is taken as it lands from the gas, with no full bond from its Si to the slab. A form with one may be much lower, and may be the one in which it lands on another face.", "In RPBE the reactant lies above the free molecule at this structure, so that method's rates here mean little."], "run_times": ["a search for a fragment's poses with the learned potential PET-MAD (85 atoms): 321 s on 16 vCPUs (AMD EPYC).", "a search for a step's saddles with the learned potential PET-MAD (85 atoms): 2,108 s on 16 vCPUs (AMD EPYC).", "rev-vdW-DF2 search for a saddle and its ends in our DFT code, with the learned potential PET-MAD choosing the steps (85 atoms): 1,034 s on 16 vCPUs (AMD EPYC).", "rev-vdW-DF2 relaxation of a slab in our DFT code (80 atoms): 58 s on 16 vCPUs (Intel Xeon).", "rev-vdW-DF2 single point on a slab in our DFT code, with a search for lower electronic states, 3 runs (80 to 85 atoms): 29 to 641 s each on 16 vCPUs (AMD EPYC).", "r²SCAN+rVV10 single point on a slab in our DFT code, with a search for lower electronic states, 2 runs (80 to 85 atoms): 193 to 987 s each on 16 vCPUs (AMD EPYC, Intel Xeon).", "optB88-vdW single point on a slab in our DFT code, with a search for lower electronic states, 2 runs (80 to 85 atoms): 49 to 103 s each on 16 vCPUs (AMD EPYC, Intel Xeon).", "RPBE single point on a slab in our DFT code, with a search for lower electronic states, 2 runs (80 to 85 atoms): 56 to 153 s each on 16 vCPUs (AMD EPYC, Intel Xeon).", "searches for saddles and their ends with a learned potential, and not DFT (85 atoms): 19 s on one shared H100.", "rev-vdW-DF2 force constants of an adsorbate by finite differences in our DFT code (85 atoms): 712 s on 16 vCPUs (Intel Xeon)."]}